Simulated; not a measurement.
{"material": "monolayer MoSi₂N₄ on PdBi₂", "family": "contacts to monolayer semiconductors", "design": {"channel": "MoSi2N4", "contact": "PdBi2", "face": null}, "system": "monolayer MoSi₂N₄ on PdBi₂", "channel": "MoSi₂N₄", "contact": "PdBi₂", "contact_structure": "β", "contact_face": "(001)", "method": "One unstrained sheet on a slab of the contact, relaxed in r²SCAN+rVV10 by our DFT code, with 0.1 eV of Gaussian smearing, from a structure that the learned potential PET-MAD had chosen and relaxed. The free sheet's HSE06 band edges, with spin–orbit shifts from r²SCAN in VASP, are placed by the electrostatic potential at the sheet's innermost atoms. The values are the cells' weighted mean.", "check_against_measurements": {"summary": "Against published spectra of 18 monolayers on clean conductors (such as those of Bruix et al.), hole barriers were 0.20 eV off (root mean square, and 0.64 at worst), and the change from one channel to another 0.13 eV off, while three monolayer transistors' electron barriers (Xing et al. and Liu et al.) were 0.16 to 0.63 eV under the calculated ones. The change from one contact to another is much less sure: in those spectra it was 0.23 eV off, no better than predicting no change (0.20), and in devices, mostly of thicker flakes that were calculated as one sheet, it was 0.34 eV off against 0.42, a gain that rests on one laboratory's series, with only 5 of 14 large calculated changes measured at half their size or more. One more measured contact gave no result, as its relaxation didn't settle. A later comparison, with one spectrum each of MoSSe, WSSe, PtTe₂, phosphorene, arsenene and PbI₂ (such as that of Sakano et al.), was worse: their hole barriers were 0.38 eV off (0.73 for phosphorene), and a change of channel 0.41 eV, against 0.73 for predicting none. Beyond those, only the dichalcogenides of Mo and W, PtSe₂, InSe and GaSe were compared. The other properties, the metallic compounds and most of the other contacts weren't.", "properties": {"electron barrier": {"bar": "missed, with an error of 0.23 eV in a change of contact in spectra, against 0.20 for predicting no change, though it met the bar in devices and, over all the spectra, for a change of channel", "least_change_taken_as_resolved": "0.45 eV"}, "hole barrier": {"bar": "missed, with an error of 0.23 eV in a change of contact in spectra, against 0.20 for predicting no change, though it met the bar in devices and, over all the spectra, for a change of channel", "least_change_taken_as_resolved": "0.45 eV"}}, "failed": {"a barrier's change between two contacts, against spectra": "an error in a change of 0.23 eV, against a bar of 0.40 and 0.20 for predicting no change, though it beat that against devices"}}, "limits": "This is an ideal, clean and static contact to an undoped sheet, unlike a metal that is evaporated straight onto one. The free sheet's edges are moved rigidly, which leaves out the contact's screening of the gap and the mixing of their states. Barriers read from transistors can be far lower. Only pure Fe, Co and Ni have spin, and no charge density wave is looked for, though a contact's free top layer can relax into one. The sheet can shift one thin slab's work function by up to about 0.3 eV.", "definitions": "The electron barrier is the sheet's conduction edge less the Fermi level, and the hole barrier the Fermi level less its valence edge. The spacing is between the two facing planes of atoms. The work of separation parts the two without letting either relax.", "free_sheet": {"structure": "MoSi₂N₄ type (α₁)", "lattice_A": [2.889, 2.889], "ionisation_energy_eV": 5.873, "electron_affinity_eV": 3.496}, "values": {"electron_barrier_eV": 0.15, "hole_barrier_eV": 2.227, "work_function_of_slab_underside_eV": 3.85, "vacuum_level_change_on_adding_sheet_eV": -0.205, "rigid_work_of_separation_J_per_m2": 0.308, "spacing_between_outer_planes_A": 3.618}, "cells": [{"contact_thickness": "2 layers", "contact_strains": [0.0388, -0.0444], "area_A2": 101.21, "weight": 1, "values": {"electron_barrier_eV": 0.15, "hole_barrier_eV": 2.227, "work_function_of_slab_underside_eV": 3.85, "vacuum_level_change_on_adding_sheet_eV": -0.205, "rigid_work_of_separation_J_per_m2": 0.308, "spacing_between_outer_planes_A": 3.618}, "largest_force_eV_per_A": 0.007, "structure_from_learned_potential": {"cell_A": [[-8.668, -5.004, 0.0], [2.889, -10.009, 0.0], [0.0, 0.0, 34.643]], "symbols": ["Mo", "N", "Si", "N", "N", "Si", "N", "Mo", "N", "Si", "N", "N", "Si", "N", "Mo", "N", "Si", "N", "N", "Si", "N", "Mo", "N", "Si", "N", "N", "Si", "N", "Mo", "N", "Si", "N", "N", "Si", "N", "Mo", "N", "Si", "N", "N", "Si", "N", "Mo", "N", "Si", "N", "N", "Si", "N", "Mo", "N", "Si", "N", "N", "Si", "N", "Mo", "N", "Si", "N", "N", "Si", "N", "Mo", "N", "Si", "N", "N", "Si", "N", "Mo", "N", "Si", "N", "N", "Si", "N", "Mo", "N", "Si", "N", "N", "Si", "N", "Mo", "N", "Si", "N", "N", "Si", "N", "Mo", "N", "Si", "N", "N", "Si", "N", "Bi", "Bi", "Bi", "Bi", "Bi", "Bi", "Bi", "Bi", "Bi", "Pd", "Pd", "Pd", "Pd", "Pd", "Pd", "Pd", "Pd", "Pd", "Bi", "Bi", "Bi", "Bi", "Bi", "Bi", "Bi", "Bi", "Bi", "Bi", "Bi", "Bi", "Bi", "Bi", "Bi", "Bi", "Bi", "Bi", "Pd", "Pd", "Pd", "Pd", "Pd", "Pd", "Pd", "Pd", "Pd", "Bi", "Bi", "Bi", "Bi", "Bi", "Bi", "Bi", "Bi", "Bi"], "positions_A": [[-8.407, -22.456, 24.144], [-8.408, -20.787, 25.403], [-8.408, -20.788, 27.138], [-6.963, -21.622, 27.642], [-8.408, -20.786, 22.878], [-8.405, -20.787, 21.157], [-6.962, -21.621, 20.639], [-9.852, -19.954, 24.144], [-9.853, -18.285, 25.403], [-9.853, -18.286, 27.138], [-8.408, -19.119, 27.642], [-9.853, -18.285, 22.879], [-9.849, -18.285, 21.157], [-8.407, -19.119, 20.64], [-11.297, -17.452, 24.144], [-11.298, -15.783, 25.404], [-11.297, -15.784, 27.138], [-9.852, -16.617, 27.642], [-11.298, -15.782, 22.881], [-11.295, -15.783, 21.161], [-9.852, -16.617, 20.642], [-6.963, -19.954, 24.142], [-6.964, -18.284, 25.402], [-6.964, -18.286, 27.137], [-5.519, -19.12, 27.642], [-6.964, -18.284, 22.876], [-6.961, -18.284, 21.155], [-5.516, -19.118, 20.64], [-8.407, -17.452, 24.142], [-8.408, -15.782, 25.402], [-8.408, -15.784, 27.137], [-6.963, -16.617, 27.642], [-8.408, -15.781, 22.876], [-8.406, -15.782, 21.154], [-6.962, -16.616, 20.639], [-9.852, -14.949, 24.143], [-9.853, -13.28, 25.403], [-9.853, -13.282, 27.138], [-8.408, -14.115, 27.642], [-9.853, -13.279, 22.877], [-9.85, -13.28, 21.155], [-8.407, -14.114, 20.639], [-4.074, -19.954, 24.142], [-4.075, -18.285, 25.403], [-4.074, -18.286, 27.138], [-2.629, -19.119, 27.643], [-4.074, -18.284, 22.877], [-4.072, -18.284, 21.155], [-2.626, -19.118, 20.644], [-5.518, -17.452, 24.142], [-5.52, -15.783, 25.402], [-5.519, -15.784, 27.137], [-4.074, -16.617, 27.642], [-5.519, -15.782, 22.877], [-5.518, -15.782, 21.155], [-4.072, -16.615, 20.642], [-6.963, -14.949, 24.141], [-6.964, -13.28, 25.402], [-6.964, -13.282, 27.137], [-5.519, -14.115, 27.642], [-6.964, -13.28, 22.877], [-6.963, -13.28, 21.156], [-5.517, -14.112, 20.641], [-8.408, -12.447, 24.142], [-8.409, -10.778, 25.402], [-8.408, -10.779, 27.137], [-6.963, -11.613, 27.642], [-8.408, -10.777, 22.877], [-8.406, -10.778, 21.154], [-6.961, -11.611, 20.64], [-2.63, -17.452, 24.145], [-2.63, -15.783, 25.404], [-2.63, -15.784, 27.138], [-1.184, -16.617, 27.643], [-2.63, -15.782, 22.881], [-2.628, -15.783, 21.16], [-1.184, -16.618, 20.646], [-4.074, -14.95, 24.144], [-4.075, -13.281, 25.403], [-4.074, -13.282, 27.138], [-2.629, -14.115, 27.643], [-4.074, -13.28, 22.879], [-4.072, -13.28, 21.158], [-2.626, -14.116, 20.644], [-5.518, -12.447, 24.142], [-5.52, -10.778, 25.403], [-5.519, -10.779, 27.138], [-4.074, -11.613, 27.643], [-5.519, -10.778, 22.878], [-5.516, -10.778, 21.156], [-4.07, -11.612, 20.643], [-4.074, -9.946, 24.145], [-4.075, -8.276, 25.404], [-4.074, -8.277, 27.139], [-2.629, -9.111, 27.643], [-4.074, -8.276, 22.883], [-4.073, -8.277, 21.164], [-2.63, -9.111, 20.644], [0.022, -0.002, 17.245], [-2.868, -1.649, 17.249], [-0.948, -4.434, 17.249], [0.98, -7.227, 17.254], [-5.762, -3.326, 17.247], [-3.824, -6.097, 17.242], [-1.89, -8.881, 17.24], [-6.722, -7.782, 17.237], [-4.803, -10.561, 17.234], [0.554, -9.456, 15.495], [-2.345, -11.118, 15.507], [-3.323, -3.875, 15.501], [-1.38, -6.665, 15.496], [-5.269, -12.796, 15.508], [-6.211, -5.56, 15.51], [-4.261, -8.34, 15.51], [-0.437, -2.23, 15.499], [-7.205, -10.015, 15.509], [0.032, -0.0, 13.715], [-2.86, -1.656, 13.71], [-0.941, -4.439, 13.708], [0.99, -7.224, 13.711], [-5.755, -3.325, 13.731], [-3.823, -6.104, 13.731], [-1.891, -8.888, 13.721], [-6.711, -7.785, 13.731], [-4.79, -10.559, 13.736], [-6.26, -5.56, 10.533], [-0.482, -2.224, 10.533], [1.445, -5.004, 10.533], [-5.297, -12.789, 10.533], [-3.371, -3.892, 10.533], [-1.445, -6.672, 10.533], [0.482, -9.453, 10.533], [-4.334, -8.341, 10.533], [-2.408, -11.121, 10.533], [0.0, 0.0, 8.752], [-2.889, -1.668, 8.752], [-0.963, -4.448, 8.752], [0.963, -7.229, 8.752], [-5.779, -3.336, 8.752], [-3.852, -6.116, 8.752], [-1.926, -8.897, 8.752], [-6.742, -7.785, 8.752], [-4.816, -10.565, 8.752], [-6.26, -5.56, 7.0], [-0.482, -2.224, 7.0], [1.445, -5.004, 7.0], [-5.297, -12.789, 7.0], [-3.371, -3.892, 7.0], [-1.445, -6.672, 7.0], [0.482, -9.453, 7.0], [-4.334, -8.341, 7.0], [-2.408, -11.121, 7.0]]}, "structure_after_dft": {"cell_A": [[-8.668, -5.004, 0.0], [2.889, -10.009, 0.0], [0.0, 0.0, 34.643]], "symbols": ["Mo", "N", "Si", "N", "N", "Si", "N", "Mo", "N", "Si", "N", "N", "Si", "N", "Mo", "N", "Si", "N", "N", "Si", "N", "Mo", "N", "Si", "N", "N", "Si", "N", "Mo", "N", "Si", "N", "N", "Si", "N", "Mo", "N", "Si", "N", "N", "Si", "N", "Mo", "N", "Si", "N", "N", "Si", "N", "Mo", "N", "Si", "N", "N", "Si", "N", "Mo", "N", "Si", "N", "N", "Si", "N", "Mo", "N", "Si", "N", "N", "Si", "N", "Mo", "N", "Si", "N", "N", "Si", "N", "Mo", "N", "Si", "N", "N", "Si", "N", "Mo", "N", "Si", "N", "N", "Si", "N", "Mo", "N", "Si", "N", "N", "Si", "N", "Bi", "Bi", "Bi", "Bi", "Bi", "Bi", "Bi", "Bi", "Bi", "Pd", "Pd", "Pd", "Pd", "Pd", "Pd", "Pd", "Pd", "Pd", "Bi", "Bi", "Bi", "Bi", "Bi", "Bi", "Bi", "Bi", "Bi", "Bi", "Bi", "Bi", "Bi", "Bi", "Bi", "Bi", "Bi", "Bi", "Pd", "Pd", "Pd", "Pd", "Pd", "Pd", "Pd", "Pd", "Pd", "Bi", "Bi", "Bi", "Bi", "Bi", "Bi", "Bi", "Bi", "Bi"], "positions_A": [[-8.419, -22.465, 24.183], [-8.419, -20.797, 25.427], [-8.419, -20.797, 27.162], [-6.974, -21.631, 27.658], [-8.419, -20.797, 22.938], [-8.418, -20.797, 21.204], [-6.974, -21.631, 20.707], [-9.863, -19.963, 24.183], [-9.863, -18.295, 25.428], [-9.863, -18.295, 27.162], [-8.419, -19.129, 27.658], [-9.864, -18.295, 22.938], [-9.864, -18.295, 21.205], [-8.42, -19.129, 20.708], [-11.308, -17.461, 24.184], [-11.308, -15.793, 25.428], [-11.308, -15.793, 27.162], [-9.863, -16.627, 27.658], [-11.308, -15.793, 22.939], [-11.308, -15.793, 21.206], [-9.864, -16.627, 20.71], [-6.974, -19.963, 24.183], [-6.974, -18.295, 25.427], [-6.974, -18.295, 27.162], [-5.53, -19.129, 27.658], [-6.974, -18.295, 22.937], [-6.974, -18.295, 21.204], [-5.529, -19.129, 20.71], [-8.419, -17.461, 24.182], [-8.419, -15.793, 25.427], [-8.419, -15.793, 27.162], [-6.974, -16.627, 27.658], [-8.419, -15.793, 22.937], [-8.419, -15.792, 21.203], [-6.974, -16.627, 20.708], [-9.863, -14.959, 24.183], [-9.863, -13.29, 25.427], [-9.863, -13.29, 27.162], [-8.419, -14.125, 27.658], [-9.863, -13.29, 22.938], [-9.863, -13.29, 21.204], [-8.419, -14.125, 20.707], [-4.085, -19.963, 24.183], [-4.085, -18.295, 25.428], [-4.085, -18.295, 27.162], [-2.64, -19.129, 27.658], [-4.085, -18.295, 22.938], [-4.085, -18.295, 21.205], [-2.64, -19.129, 20.71], [-5.53, -17.461, 24.183], [-5.53, -15.793, 25.428], [-5.53, -15.793, 27.162], [-4.085, -16.627, 27.658], [-5.53, -15.793, 22.938], [-5.53, -15.793, 21.205], [-4.085, -16.626, 20.71], [-6.974, -14.959, 24.183], [-6.974, -13.29, 25.427], [-6.974, -13.29, 27.162], [-5.53, -14.124, 27.658], [-6.974, -13.291, 22.938], [-6.975, -13.291, 21.205], [-5.529, -14.124, 20.711], [-8.419, -12.456, 24.183], [-8.419, -10.788, 25.427], [-8.419, -10.788, 27.162], [-6.974, -11.622, 27.658], [-8.419, -10.788, 22.938], [-8.419, -10.788, 21.204], [-6.974, -11.622, 20.711], [-2.64, -17.461, 24.184], [-2.64, -15.793, 25.428], [-2.64, -15.793, 27.162], [-1.195, -16.627, 27.659], [-2.64, -15.793, 22.94], [-2.641, -15.793, 21.207], [-1.196, -16.628, 20.713], [-4.085, -14.959, 24.184], [-4.085, -13.29, 25.428], [-4.085, -13.29, 27.162], [-2.64, -14.124, 27.659], [-4.085, -13.291, 22.939], [-4.085, -13.291, 21.206], [-2.641, -14.126, 20.711], [-5.53, -12.456, 24.183], [-5.53, -10.788, 25.428], [-5.529, -10.788, 27.162], [-4.085, -11.622, 27.659], [-5.529, -10.788, 22.939], [-5.529, -10.788, 21.206], [-4.085, -11.623, 20.71], [-4.085, -9.954, 24.184], [-4.085, -8.286, 25.428], [-4.085, -8.286, 27.162], [-2.64, -9.12, 27.658], [-4.085, -8.286, 22.94], [-4.085, -8.287, 21.207], [-2.641, -9.121, 20.712], [0.021, 0.003, 17.092], [-2.861, -1.67, 17.09], [-0.941, -4.453, 17.094], [0.983, -7.229, 17.092], [-5.75, -3.34, 17.092], [-3.823, -6.12, 17.091], [-1.896, -8.897, 17.092], [-6.718, -7.783, 17.091], [-4.792, -10.567, 17.088], [0.497, -9.451, 15.306], [-2.389, -11.12, 15.311], [-3.346, -3.893, 15.308], [-1.421, -6.673, 15.304], [-5.273, -12.791, 15.31], [-6.248, -5.559, 15.311], [-4.311, -8.343, 15.31], [-0.458, -2.228, 15.313], [-7.207, -10.007, 15.312], [0.017, -0.0, 13.556], [-2.869, -1.669, 13.555], [-0.943, -4.448, 13.551], [0.982, -7.227, 13.554], [-5.758, -3.337, 13.557], [-3.832, -6.117, 13.557], [-1.905, -8.898, 13.552], [-6.721, -7.784, 13.558], [-4.796, -10.566, 13.558], [-6.26, -5.56, 10.575], [-0.482, -2.224, 10.575], [1.445, -5.004, 10.575], [-5.297, -12.789, 10.575], [-3.371, -3.892, 10.575], [-1.445, -6.672, 10.575], [0.482, -9.453, 10.575], [-4.334, -8.341, 10.575], [-2.408, -11.121, 10.575], [0.0, 0.0, 8.819], [-2.889, -1.668, 8.819], [-0.963, -4.448, 8.819], [0.963, -7.229, 8.819], [-5.779, -3.336, 8.819], [-3.852, -6.116, 8.819], [-1.926, -8.897, 8.819], [-6.742, -7.785, 8.819], [-4.816, -10.565, 8.819], [-6.26, -5.56, 7.04], [-0.482, -2.224, 7.04], [1.445, -5.004, 7.04], [-5.297, -12.789, 7.04], [-3.371, -3.892, 7.04], [-1.445, -6.672, 7.04], [0.482, -9.453, 7.04], [-4.334, -8.341, 7.04], [-2.408, -11.121, 7.04]]}}], "notes_on_the_results": {"notes": ["in the slab's own method the sheet's conduction edge lies at +0.08 eV from the Fermi level, so with 0.1 eV of smearing electrons enter that band and hold the Fermi level there; the electron barrier uses HSE06's edge with its spin–orbit shift, which lies at +0.07 eV from that one"]}, "run_times": ["starting structure from the learned potential PET-MAD (152 atoms): 72 s on 16 vCPUs (AMD EPYC).", "r²SCAN+rVV10 relaxation in our DFT code (152 atoms): 834 s on 60 vCPUs (Intel Xeon).", "r²SCAN+rVV10 single point in our DFT code (152 atoms): 386 s on 60 vCPUs (AMD EPYC).", "r²SCAN+rVV10 single points on the whole and its two parts in our DFT code (152 atoms): 311 s on 60 vCPUs (AMD EPYC)."]}